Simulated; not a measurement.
{"formula": "La6ZnSi2", "space_group": "Immm", "property": "relaxed structure and formation energy", "method": {"name": "r²SCAN", "program": "dft", "known_error": "On alloys and other crystals with few anions or none in our tests, it missed measured formation enthalpies by 0.05 eV per atom and volumes by 1.5% on average. Its competing phases and elements may have used any of our builds. Put on one zero, their energies agreed within 0.13 meV per atom in nine of ten, but about one magnetic run in fifty ended in another state."}, "notes": ["A learned potential took the relaxation's first steps, and DFT finished it. No distortion of lower symmetry was looked for, except any that an order of spins or orbitals brings, so the crystal may be unstable against one.", "The hull is built from a list of measured and predicted phases of these elements, in the same method. Most of those were relaxed by a learned potential and then loosely by DFT, which in a few left the potential's cell as it was.", "The states at the Fermi level are averaged over about 0.1 eV.", "A label such as La1 counts that element's sites, in the structure's order.", "The formation energy is relative to double hcp La, hcp Zn and diamond Si.", "Our list of phases has no other structure of this formula, so none was compared."], "structure": {"cell": {"a": 10.034, "b": 10.367, "c": 10.523}, "sites": [["La", "8l", 0, 0.199, 0.2503], ["La", "8m", 0.2914, 0, 0.3275], ["La", "8n", 0.2624, 0.1725, 0], ["Zn", "2a", 0, 0, 0], ["Zn", "2c", 0.5, 0.5, 0], ["Si", "4g", 0, 0.3667, 0], ["Si", "4j", 0.5, 0, 0.113]], "relaxed_in": "r²SCAN", "before_relaxation": {"source": "a calculated one from the Alexandria database", "space_group": "Immm", "cell": {"a": 10.066, "b": 10.269, "c": 10.494}, "sites": [["La", "8l", 0, 0.2012, 0.2494], ["La", "8m", 0.292, 0, 0.3258], ["La", "8n", 0.2655, 0.1743, 0], ["Zn", "2a", 0, 0, 0], ["Zn", "2c", 0.5, 0.5, 0], ["Si", "4g", 0, 0.3684, 0], ["Si", "4j", 0.5, 0, 0.1138]]}}, "values": {"formation_energy_eV_per_atom": -0.451, "energy_above_hull_meV_per_atom": 30, "cohesive_energy_eV_per_atom": 4.27, "band_gap_eV": 0.0, "states_at_fermi_level_per_eV_per_atom": 0.79, "unenhanced_sommerfeld_coefficient_mJ_per_K2_per_mol_of_atoms": 1.85, "density_g_per_cm3": 5.8, "volume_Å3_per_atom": 30.4, "magnetic_order": "none", "dimensions_of_bonding": 3, "is_polar": false, "nearest_neighbours_Å": {"Si–Si": 2.38, "La–Si": 3.08, "La–Zn": 3.18}, "neighbours": {"La1": "2 Si at 3.16 and 3.44 Å, 2 Zn at 3.34 and 3.35 Å and 8 La at 3.67 to 3.85 Å", "La2": "3 Si (1 at 3.08 and 2 at 3.10 Å), 1 Zn at 3.44 Å and 9 La at 3.63 to 3.89 Å", "La3": "2 Zn at 3.18 and 4.15 Å, 3 Si (2 at 3.21 and 1 at 3.31 Å) and 9 La at 3.58 to 3.89 Å", "Zn1": "8 La (4 at 3.18 and 4 at 3.35 Å)", "Zn2": "12 La (4 at 3.34, 4 at 3.44 and 4 at 4.15 Å) [distorted icosahedron]", "Si1": "1 Si at 2.76 Å and 8 La (4 at 3.10, 2 at 3.16 and 2 at 3.31 Å)", "Si2": "1 Si at 2.38 Å and 8 La (2 at 3.08, 4 at 3.21 and 2 at 3.44 Å)"}, "shortest_distances_of_other_pairs_Å": {"Zn–Si": 3.8}, "lowest_mixture_of_other_formulas": [{"formula": "La5Si3", "space_group": "I4/mcm", "share_of_atoms": 0.593, "formation_energy_eV_per_atom": -0.676, "structure_is_from": "the Materials Project"}, {"formula": "La2Zn", "space_group": "I4/mmm", "share_of_atoms": 0.333, "formation_energy_eV_per_atom": -0.242, "structure_is_by_analogy": true}, {"formula": "La", "share_of_atoms": 0.074}], "energy_above_that_mixture_meV_per_atom": 30}, "notes_on_the_results": {"notes": ["The relaxed crystal is itself among the listed phases, one from Alexandria.", "No lower state came from starting with parallel or opposed spins."]}, "run_times": {"relaxation_and_ground_state": ["The learned potential PET-MAD, first guess at the structure, which DFT may not use (18 atoms): 15 s on 4 vCPUs (Intel Xeon).", "r²SCAN single point, 11 runs (18 atoms): from 23 s (72 k-points, light settings) to 7.5 min (72 k-points, spin-polarised, light settings) on 4 vCPUs, summing to 24 min.", "r²SCAN single point (18 atoms, 72 k-points, spin-polarised, light settings): 6 s on one H100 GPU.", "r²SCAN relaxation (18 atoms, 72 k-points, 6 steps): 55 s on 4 vCPUs (Intel Xeon 6975P-C).", "r²SCAN single point with band energies (18 atoms, 96 k-points, bands at 107 k-points): 5.5 min on 4 vCPUs (Intel Xeon Platinum 8375C).", "Together these used 2.0 vCPU-hours and 6 s of an H100."]}}